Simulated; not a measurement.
{"formula": "PrYCl3", "space_group": "C2/m", "property": "band gap", "method": {"name": "HSE06, without phonons or spin–orbit coupling", "program": "our DFT code", "known_error": "In our tests on six semiconductors with 4f electrons in the core, HSE06's gap was narrower than the measured one, mostly an edge of absorption, by 0.35 eV on average and by up to 0.6."}, "notes": ["HSE06's band edges were sought on its k-mesh, at points where the ground state's bands lie at or near their edges, and where its own levels pointed to a narrower gap. So a place that symmetry doesn't fix is usually taken from those bands, and is only rough.", "Real 4f levels can lie within the gap, and absorb light below it.", "Coordinates of k are in the reciprocal axes of the conventional cell.", "The remaining notes are on the crystal's structure and ground state.", "Pr is calculated as trivalent, with its 4f electrons held in the core, so their moment and levels are left out. Its PAW file is pslibrary's, regenerated with an added f projector that was set by agreement with VASP."], "structure": {"cell": {"a": 15.178, "b": 3.9, "c": 10.393, "beta": 117.16}, "sites": [["Pr", "4i", 0.1395, 0, 0.2947], ["Y", "4i", 0.4092, 0, 0.0515], ["Cl", "4i", 0.0573, 0, 0.7457], ["Cl", "4i", 0.2288, 0, 0.1107], ["Cl", "4i", 0.3486, 0, 0.4859]], "relaxed_in": "r²SCAN+rVV10", "starting_structure": "a calculated one from the Alexandria database"}, "values": {"band_gap_eV": 1.07, "gap_type": "indirect", "valence_top_at": "near k = (0, 0.22, 0)", "conduction_bottom_at": "zone-boundary point k = (1, 0, −0.5)", "least_direct_gap_eV": 1.17, "least_direct_gap_at": "near k = (0, 0.33, 0)"}, "ground_state": {"method": "r²SCAN+rVV10", "program": "our DFT code", "energy_above_hull_meV_per_atom": 4, "band_gap_eV": 0.69, "magnetic_order_without_4f_moments": "none"}, "run_times": {"this_property": ["Our DFT code, HSE06 single point with band energies (10 atoms, 81 k-points, bands at 9 k-points): 5.3 min on 16 vCPUs (Intel Xeon)."]}}